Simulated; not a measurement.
{"formula": "Y2Pt2Al", "space_group": "C2/c", "property": "optical response and colour of a metal", "method": {"name": "r²SCAN", "program": "dft", "known_error": "In our tests on 21 metals, its reflectance near 633 nm missed the measured one by 4 percentage points in the median, but by 19 to 28 in copper, TiN and AuAl₂, and in an earlier test by 38 in VN."}, "notes": ["The spectrum is that of independent particles, without local fields or spin–orbit coupling. The free electrons' damping isn't calculated, but taken as 0.1 eV. The transitions between bands are smeared by 0.1 eV, and their lifetimes, which would smooth peaks and dips, are left out.", "A reflectance is a flat surface's at normal incidence, and the colour is that of its mirror reflection in daylight. They and ε are means over polarisations. The film is free-standing and has that mean ε, and the sunlight is AM1.5G. The sphere is far smaller than the wavelength, and a value for a range is a mean over photon energy.", "The lowest plasmon is taken as the first energy at which ε₁ rises through zero with an ε₂ under 2, or under 5 if that zero is sharp. The strongest peak of energy loss can lie far higher. Over 8 eV ε₁ often grazes zero, so the plasmon can be many eV wide, and another zero could have counted. Its energy hasn't been tested against measurement."], "values": {"unscreened_plasma_energy_of_free_electrons_eV": 3.15, "least_unscreened_plasma_energy_over_polarisations_eV": 2.49, "polarisation_of_plasmon_and_onset": "in the direction in which the crystal conducts best", "lowest_plasmon_eV": 12.94, "interband_onset_eV": null, "reflectance_percent": {"450 nm": 44, "550 nm": 53, "633 nm": 59, "650 nm": 60}, "permittivity_at_633_nm": {"ε1": -5.3, "ε2": 15}, "interband_ε2": {"0.5 eV": 67, "0.75 eV": 50, "1 eV": 38, "1.25 eV": 28, "1.5 eV": 22, "2 eV": 15, "3 eV": 8.0, "5 eV": 7.1}, "plasmonic_quality_−ε1/ε2_at_633_nm": 0.34, "colour_CIELAB": {"L*": 78, "a*": 1, "b*": 10, "C*": 10}, "sunlight_absorbed_by_an_opaque_piece_percent": 41, "daylight_through_a_10_nm_film_percent": 33, "width_of_hyperbolic_range_eV": 0.0, "absorption_of_a_small_sphere_in_water_um2_per_um3": {"400 to 700 nm": 24, "700 to 1350 nm": 5.1}, "mean_interband_ε2_from_800_to_2500_nm": 39}, "structure": {"cell": {"a": 9.785, "b": 5.553, "c": 7.873, "beta": 103.82}, "sites": [["Y", "8f", 0.1505, 0.1425, 0.1507], ["Pt", "8f", 0.1298, 0.3661, 0.5021], ["Al", "4e", 0, 0.6427, 0.25]], "relaxed_in": "r²SCAN", "starting_structure": "a calculated one from the Alexandria database"}, "ground_state": {"method": "r²SCAN", "program": "dft", "energy_above_hull_meV_per_atom": 55, "magnetic_order": "none"}, "notes_on_the_results": {"notes": ["The free electrons' plasma energy is 3.15 eV (3.8 at 3° from c, 3.0 along b and 2.5 nearly perpendicular to the bc plane). The plasmon is given for light polarised in the direction in which the crystal conducts best. That polarisation's ε₁ first rises through zero at 2.99 eV, but with an ε₂ of 5.1 that is too damped to count as a plasmon. The lowest zero that is sharp, or has little loss, is the plasmon at 12.94 eV.", "Up to 8 eV, the mean ε₂ of the transitions between bands has a local peak of 11 at 4.2 eV. For light polarised in the direction in which the crystal conducts best, the ε₂ of the transitions between bands is already over 1 at 0.3 eV, the lowest energy that is looked at, so no onset is given. A clear window, in which it stays under 1 just above the plasmon, is looked for only where the plasmon lies under 5 eV.", "At 633 nm, by axis, ε is −9.5 + 11i along c, −4.8 + 14i along b and −1.6 + 21i perpendicular to the bc plane. Depending on the polarisation, the reflectance runs from 56 to 66%, a contrast of 10 points.", "The absorption of a small sphere of it in water has no strong, clear peak between 0.5 and 5 eV, but rises to 63 μm² per μm³ by 5 eV. The sphere's plasmon needs ε₁ near −3.5 and a small ε₂.", "From 2.82 eV to 4.51 eV, ε₁ is negative for one polarisation and positive for another, and that is the widest of several such stretches. But to count as hyperbolic it has to be larger in size than ε₂ in both, and no such range is 0.05 eV wide. Within that stretch it comes nearest at 3.20 eV, where ε is −2.7 + 10i at 8° from a and 2.1 + 5.2i nearly perpendicular to the ab plane."]}, "run_times": {"this_property": ["r²SCAN single point with independent-particle optics (10 atoms, 300 k-points, 150-point k-mesh for the optics, 162 bands, k·p interpolation between the k-points): 68 s on 16 vCPUs (AMD EPYC)."]}}